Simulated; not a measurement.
{"formula": "Tl2Pa2Se5", "space_group": "Cmce", "property": "magnetic ground state among collinear orders", "method": {"name": "r²SCAN+rVV10", "program": "dft", "known_error": "On compounds of Ce, Yb and the actinides in our tests, it told rightly whether a magnet has a net moment or is an antiferromagnet in 29 of 41, and gave moments to 30 of 43 that have no magnetic order. Its competing phases and elements may have used any of our builds. Put on one zero, their energies agreed within 0.13 meV per atom in nine of ten, but about one magnetic run in fifty ended in another state."}, "notes": ["The moments are spins alone, and a site's is that within a sphere whose radius is about 0.4 of its atom's shortest bond.", "The values with spin–orbit coupling rest on a further run, with no atom moved and the spins started along c. All the others leave it out.", "Few compounds of Pa have been made, so a missing competing phase is likelier than usual.", "A partly filled 5f shell has several states in r²SCAN, and a calculation can end in one that is up to 0.1 eV per atom above the lowest, with another gap and another ranking of the magnetic orders.", "The moments on protactinium are the spins alone, without the orbital moment, which opposes the spin and is usually as large or larger. The real moments on protactinium, and their order, may be quite different, or they may vanish.", "r²SCAN puts the filled 5f levels of protactinium too high and the empty ones too low, so the real gap may be much wider than r²SCAN's.", "The ground state's band edges weren't searched for again with spin–orbit coupling, so its gap with that may be too wide. The ground state's two gaps alone don't show whether spin–orbit coupling has inverted the bands.", "With spin–orbit coupling a gap in r²SCAN+rVV10 is usually too narrow, unless the bands are inverted, so it needn't be nearer the real one than the gap without."], "caution": "Some of these results are doubtful; see the notes after them.", "structure": {"cell": {"a": 15.997, "b": 7.922, "c": 7.914}, "sites": [["Tl", "8d", 0.2035, 0, 0], ["Pa", "8f", 0, 0.1605, 0.3498], ["Se", "4a", 0, 0, 0], ["Se", "16g", 0.1153, 0.1485, 0.6489]], "relaxed_in": "r²SCAN+rVV10", "starting_structure": "a calculated one from the Open Quantum Materials Database"}, "values": {"magnetic_order": "antiferromagnetic", "kind_of_order_is_decided_in_this_method": true, "net_moment_μB_per_formula_unit": 0.0, "site_moments_μB": {"Pa": [0.87, -0.87]}, "with_spin_orbit": {"sizes_of_spin_moments_μB": {"Pa": 0.74}}, "without_it_on_the_same_k_points": {"sizes_of_spin_moments_μB": {"Pa": 0.87}}, "list_of_orders": [{"order": "parallel spins", "energy_meV_per_magnetic_atom": 0}, {"order": "spins opposed in none of the Pa–Pa pairs at 3.47 Å, none at 4.20 Å, none at 5.95 Å and all at 8.16 Å", "energy_meV_per_magnetic_atom": 0.7}, {"order": "the ground state's order (spins opposed in none of the Pa–Pa pairs at 3.47 Å, all at 4.20 Å, none at 5.95 Å and all at 8.16 Å)", "energy_meV_per_magnetic_atom": 5.3}, {"order": "spins opposed in none of the Pa–Pa pairs at 3.47 Å, all at 4.20 Å, none at 5.95 Å and none at 8.16 Å", "energy_meV_per_magnetic_atom": 5.6}, {"order": "spins opposed in none of the Pa–Pa pairs at 3.47 Å, half at 4.20 Å, all at 5.95 Å and half at 8.16 Å", "energy_meV_per_magnetic_atom": 14.2}]}, "ground_state": {"method": "r²SCAN+rVV10", "program": "dft", "energy_above_hull_meV_per_atom": 7}, "notes_on_the_results": {"notes": ["By their coarse meshes of k-points, the list's energies can be several meV off.", "Spins are parallel out to 3.48 Å, and opposed in all of the Pa–Pa pairs at 4.20 Å and in all at 4.26 Å. The spins form (001) layers 1.6 to 2.4 Å apart, two up and two down. The pairs that Se bridges at over 140° are Pa–Se–Pa at 5.88 Å (180°) and 6.09 Å (180°), all parallel.", "This is the lowest state found from 13 collinear starts. The list's distances and energies, per Pa, are from rougher runs with fewer k-points, on the structure relaxed from parallel spins. With the two compared states relaxed and with the full k-points, this state lies 5.4 meV per Pa below parallel spins. The list leaves out further states, from +17.2 up. In the list, the states at 0 and +0.7 are metals.", "This order ends lower than in the list, after a relaxation that shifts atoms by up to 0.06 Å."]}}